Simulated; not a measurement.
{"formula": "ScMgPdGa", "space_group": "F-43m", "property": "plasma frequency and Fermi velocity", "method": {"name": "r²SCAN", "program": "The DFT code and BoltzTraP2 26.3.1", "known_error": "In our tests on 28 metals, its plasma frequencies missed the measured ones by 13% in the median and were mostly too high, most of all in the magnets Fe and FeSn, at 1.7 and 2.6 times the measured."}, "notes": ["BoltzTraP2 interpolated the bands from 104 irreducible k-points. The sums over the Fermi surface are at 300 K, without spin–orbit coupling. The plasma frequency is Drude's, unscreened. All electrons are taken to have one mean free path λ, which isn't calculated. Correlations that make electrons heavier are left out."], "values": {"plasma_frequency_eV": 5.82, "rms_fermi_velocity_1e5_m_per_s": 6.64, "resistivity_times_mean_free_path_1e-16_ohm_m2": 10.4}, "structure": {"cell": {"a": 6.53}, "sites": [["Sc", "4a", 0, 0, 0], ["Mg", "4b", 0.5, 0.5, 0.5], ["Pd", "4c", 0.25, 0.25, 0.25], ["Ga", "4d", 0.75, 0.75, 0.75]], "relaxed_in": "r²SCAN", "starting_structure": "a calculated one from the Alexandria database"}, "ground_state": {"method": "r²SCAN", "program": "dft", "energy_above_hull_meV_per_atom": 45, "magnetic_order": "none"}, "notes_on_the_results": {"notes": ["On their own k-mesh, these sums have 0.51 states per eV and atom at the Fermi level."]}, "run_times": {"this_property": ["r²SCAN single point with band energies, 3 runs (4 atoms, 9×9×9 k-mesh): from 6 s (bands at 45 k-points) to 13 s (bands at 320 k-points) on 4 vCPUs (AMD EPYC), summing to 28 s.", "BoltzTraP2, band interpolation and Boltzmann transport, 2 runs (4 atoms, 3 bands): 7 s (45 irreducible k-points) and 8 s (104 irreducible k-points) on 4 vCPUs (AMD EPYC).", "Together these used 2.9 vCPU-minutes."]}}